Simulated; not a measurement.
{"formula": "C4H3O2N2I", "space_group": "P2_1", "property": "band gap", "method": {"name": "HSE06, without phonons or spin–orbit coupling, but for the values that name the coupling", "program": "dft", "known_error": "In our tests on crystals of molecules or rare-gas atoms, HSE06's gap was 2 to 4.6 eV narrower than our G₀W₀'s and 3.8 narrower than one measured band gap, though 0.3 above one edge of absorption."}, "notes": ["HSE06's band edges were sought on its k-mesh, at points where the ground state's bands lie at or near their edges, and where its own levels pointed to a narrower gap. So a place that symmetry doesn't fix is usually taken from those bands, and is only rough.", "The change that spin–orbit coupling makes to the gap is from HSE06 made self-consistent with it.", "Coordinates of k are in the reciprocal axes of the conventional cell."], "structure": {"cell": {"a": 4.794, "b": 4.445, "c": 13.972, "beta": 93.55}, "sites": [["C", "2a", 0.0347, 0, 0.2435], ["C", "2a", 0.2062, 0.9364, 0.0874], ["C", "2a", 0.2269, 0.2148, 0.2681], ["C", "2a", 0.4143, 0.3162, 0.1981], ["H", "2a", 0.1178, 0.4178, 0.7088], ["H", "2a", 0.1239, 0.2038, 0.8575], ["H", "2a", 0.5242, 0.2279, 0.0609], ["O", "2a", 0.2087, 0.8007, 0.0108], ["O", "2a", 0.4117, 0.0195, 0.7905], ["N", "2a", 0.0219, 0.8693, 0.1554], ["N", "2a", 0.3872, 0.1647, 0.1117], ["I", "2a", 0.2652, 0.4027, 0.4041]], "relaxed_in": "r²SCAN+rVV10", "starting_structure": "a measured one from the Crystallography Open Database"}, "values": {"band_gap_eV": 4.07, "gap_type": "indirect", "valence_top_at": "near k = (0.46, 0.42, 0.02)", "conduction_bottom_at": "near k = (0.01, 0.25, 0.43)", "least_direct_gap_eV": 4.14, "least_direct_gap_at": "near k = (0, 0.33, 0.5)", "band_gap_with_spin_orbit_eV": 3.99, "least_direct_gap_with_spin_orbit_eV": 4.04}, "ground_state": {"method": "r²SCAN+rVV10", "program": "dft", "energy_above_hull_meV_per_atom": 164, "band_gap_eV": 3.27, "band_gap_with_spin_orbit_eV": 3.19, "magnetic_order": "none"}, "run_times": {"this_property": ["HSE06 single point with band energies, 2 runs (24 atoms): 26 s (18 k-points, bands at 9 k-points) and 27 s (12 k-points, bands at 3 k-points) on 16 vCPUs (AMD EPYC).", "HSE06+SOC single point with band energies (24 atoms, 12 k-points, bands at 3 k-points): 1.8 min on 16 vCPUs (AMD EPYC).", "Together these used 43 vCPU-minutes."]}}